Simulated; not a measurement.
{"material": "amorphous Al₇₃Si₁₅Na₁₂ oxide", "family": "silicate glasses and oxynitrides", "design": {"base": "Al", "second": "Na", "second_percent": 12, "third": "Si", "third_percent": 15, "fourth": null, "fourth_percent": 0, "nitrogen": 0}, "nominal_atomic_percent": {"Al": 29.74, "Na": 4.89, "O": 59.27, "Si": 6.11}, "method": "One cell of this glass, which learned potentials quenched from the melt and DFT then relaxed. One cell's values scatter about the glass's. Springs kept the hot anions from pairing. So fast a quench leaves more disorder than a real glass has, and the composition may really crystallise or unmix. VASP then calculated the cells in r²SCAN+rVV10 at one k-point, without spin. A cell counts as relaxed if no force is over 0.15 eV/Å. A learned potential proposes how the ions follow a strain or a field, and directions in which it slides are pinned. That can leave one cell's modulus a fifth too high. The moduli are Voigt's averages, an upper bound. Neighbours are counted within 1.32 times the cation's usual distance to its three nearest anions, and their means are over the cations. The mean bond length averages each kind of bond's median. The formation energy is from the elements' crystals and molecules, whose runs had their own cutoff and k-meshes, with no correction. The electrons' responses are plain r²SCAN's. The spectrum is of independent electrons on a finer mesh, with the empty bands raised by HSE06's shift. Tauc's line is fitted where α is 30,000 to 200,000 per cm, and no gap is given where it ends well below the cells' lowest transitions. The index is at 633 nm, from ε∞ in a finite field, with that spectrum's dispersion.", "check_against_measurements": {"summary": "Against measurements on dense films and bulk glasses of oxides and oxynitrides, this method's mean error, and its root-mean-square error in a change, were: density 1% low and 5% (45 cases); Young's modulus 18% low and 21% (29 cases); index 1% high and 3% (34 cases); dielectric constant κ 3% low and 37% (76 cases); Tauc gap 13% low and 23% (31 cases, and 1 with no value). Over amorphous materials of all sorts, they were 1% high and 2% for 50 bond lengths, and 1% high and 13% for 53 coordination numbers. No formation energy or thermal conductivity was compared.", "properties": {"density": {"bar": "met", "least_change_taken_as_resolved": "12%"}, "Young's modulus": {"bar": "missed, with an error in a change of 21% (23% among films), against a bar of 11% and 64% for predicting no change", "least_change_taken_as_resolved": "26%"}, "refractive index": {"bar": "missed, with an error in a change of 4.1% among films, against a bar of 3.5% and 19% for predicting no change", "least_change_taken_as_resolved": "7%"}, "dielectric constant κ": {"bar": "missed, with an error in a change of 37% (45% among films), against a bar of 15% and 90% for predicting no change", "least_change_taken_as_resolved": "57%"}, "Tauc gap": {"bar": "missed, with an error in a change of 23%, against a bar of 9% and 39% for predicting no change", "least_change_taken_as_resolved": "26%"}, "mean bond length": {"bar": "missed, with an error in a change of 2.7% among films, against a bar of 2% and 22% for predicting no change", "least_change_taken_as_resolved": "4%"}, "mean coordination number": {"bar": "missed, with an error in a change of 13% (15% among films), against a bar of 10% and 69% for predicting no change", "least_change_taken_as_resolved": "17%"}}}, "atoms_in_the_cell": {"Al": 29, "Na": 5, "O": 58, "Si": 6}, "density_g_per_cm3": 2.975, "youngs_modulus_gpa": 123.069, "mean_coordination": 4.5, "mean_bond_length_angstrom": 1.884, "formation_energy_ev_per_atom": -3.073, "static_dielectric_constant": 7.897, "refractive_index": 1.633, "tauc_gap_ev": 5.619, "bulk_modulus_gpa": 92.734, "shear_modulus_gpa": 48.118, "electronic_dielectric_constant": 2.628, "hse06_gap_between_levels_at_gamma_ev": 5.372, "failures": [], "structure_from_the_learned_potential": {"cubic_cell_side_angstrom": 10.384, "positions_angstrom": {"Al": [[7.67, 4.206, 6.059], [9.305, 9.893, 5.317], [0.288, 1.157, 1.504], [2.451, 5.162, 10.374], [1.815, 2.277, 9.326], [5.058, 5.663, 1.096], [8.931, 7.439, 3.253], [7.825, 0.627, 2.676], [5.452, 2.712, 1.943], [2.704, 6.07, 4.671], [5.826, 8.803, 0.989], [7.029, 2.236, 8.167], [1.127, 5.98, 2.41], [4.989, 0.943, 9.579], [6.968, 2.075, 4.709], [4.226, 1.891, 4.397], [10.135, 3.185, 7.187], [4.887, 3.562, 9.224], [2.828, 9.898, 0.198], [7.636, 4.648, 2.782], [1.224, 7.538, 8.641], [6.141, 5.645, 8.259], [7.925, 10.253, 0.076], [2.203, 9.0, 5.693], [9.928, 4.05, 0.42], [6.566, 8.348, 8.153], [9.139, 5.961, 8.17], [4.913, 4.699, 5.769], [5.764, 6.985, 3.622]], "Na": [[10.149, 3.836, 3.839], [3.366, 8.662, 2.861], [3.318, 1.022, 7.227], [0.006, 6.562, 5.503], [2.394, 3.334, 2.153]], "O": [[9.982, 6.07, 3.253], [1.571, 7.615, 1.942], [8.317, 0.675, 4.37], [6.797, 8.775, 9.871], [7.039, 9.813, 1.701], [3.386, 5.512, 1.37], [5.591, 0.778, 4.922], [1.962, 4.992, 3.571], [5.062, 2.079, 8.17], [9.205, 4.688, 6.735], [2.839, 8.331, 9.703], [0.977, 1.074, 8.227], [6.387, 5.349, 6.417], [6.446, 9.201, 6.61], [9.519, 4.733, 9.306], [5.583, 8.609, 4.151], [5.413, 7.266, 1.821], [10.325, 7.067, 7.598], [7.821, 3.826, 4.352], [2.373, 8.409, 7.397], [6.757, 1.998, 2.872], [9.061, 8.323, 4.716], [7.527, 6.774, 8.258], [8.835, 3.997, 1.738], [3.036, 1.042, 9.788], [0.953, 5.021, 0.917], [1.233, 10.001, 1.094], [2.057, 5.493, 6.181], [4.511, 5.999, 4.564], [2.666, 1.757, 5.148], [5.222, 2.472, 0.261], [7.311, 2.496, 6.406], [7.405, 6.409, 3.317], [0.296, 7.845, 10.065], [5.151, 5.366, 9.766], [8.974, 0.908, 1.421], [5.193, 3.238, 4.927], [1.397, 3.557, 7.845], [2.201, 5.95, 8.786], [6.676, 3.943, 8.581], [9.425, 8.501, 1.916], [4.966, 7.368, 8.05], [9.05, 2.132, 8.194], [4.036, 2.072, 2.711], [0.143, 2.405, 5.616], [0.887, 10.213, 5.149], [2.157, 7.703, 4.595], [3.819, 9.654, 5.734], [4.043, 4.516, 7.357], [9.413, 10.186, 9.565], [3.031, 3.642, 9.666], [0.821, 1.666, 3.147], [4.408, 9.817, 0.932], [4.599, 9.829, 8.512], [9.293, 10.167, 6.994], [5.972, 4.475, 2.067], [6.887, 0.93, 9.443], [0.636, 2.477, 0.336]], "Si": [[2.434, 4.826, 7.572], [1.131, 1.453, 4.753], [5.423, 9.594, 5.429], [3.781, 8.464, 8.351], [9.792, 0.619, 8.254], [0.445, 8.445, 1.136]]}}, "structure_relaxed_by_dft": {"cubic_cell_side_angstrom": 10.363, "positions_angstrom": {"Al": [[7.653, 4.205, 6.043], [9.275, 9.87, 5.317], [0.285, 1.157, 1.503], [2.451, 5.153, 10.362], [1.813, 2.266, 9.304], [5.051, 5.649, 1.098], [8.892, 7.43, 3.244], [7.806, 0.629, 2.678], [5.44, 2.712, 1.937], [2.692, 6.05, 4.659], [5.813, 8.78, 0.993], [7.025, 2.231, 8.157], [1.102, 5.965, 2.401], [4.983, 0.95, 9.561], [6.95, 2.077, 4.705], [4.214, 1.891, 4.392], [10.105, 3.198, 7.183], [4.881, 3.566, 9.186], [2.823, 9.882, 0.196], [7.624, 4.651, 2.774], [1.233, 7.522, 8.623], [6.13, 5.645, 8.235], [7.913, 10.225, 0.09], [2.184, 8.981, 5.682], [9.907, 4.035, 0.399], [6.571, 8.338, 8.135], [9.134, 5.959, 8.135], [4.897, 4.696, 5.762], [5.739, 6.968, 3.614]], "Na": [[10.115, 3.82, 3.825], [3.351, 8.666, 2.87], [3.322, 1.017, 7.209], [0.007, 6.531, 5.468], [2.377, 3.329, 2.159]], "O": [[9.932, 6.054, 3.23], [1.566, 7.596, 1.934], [8.298, 0.677, 4.369], [6.788, 8.747, 9.859], [7.016, 9.794, 1.71], [3.385, 5.472, 1.383], [5.579, 0.783, 4.919], [1.924, 4.978, 3.572], [5.067, 2.076, 8.147], [9.189, 4.695, 6.706], [2.827, 8.316, 9.679], [0.99, 1.04, 8.218], [6.374, 5.355, 6.395], [6.44, 9.186, 6.593], [9.553, 4.71, 9.24], [5.565, 8.592, 4.137], [5.391, 7.25, 1.819], [10.326, 7.056, 7.561], [7.804, 3.823, 4.337], [2.374, 8.388, 7.378], [6.736, 1.992, 2.87], [9.041, 8.301, 4.71], [7.526, 6.767, 8.24], [8.799, 3.997, 1.703], [3.042, 1.048, 9.769], [0.948, 5.002, 0.913], [1.226, 9.983, 1.086], [2.095, 5.451, 6.175], [4.495, 5.983, 4.546], [2.655, 1.762, 5.145], [5.205, 2.483, 0.254], [7.313, 2.494, 6.398], [7.378, 6.4, 3.307], [0.288, 7.813, 10.04], [5.149, 5.367, 9.748], [8.952, 0.909, 1.421], [5.185, 3.234, 4.926], [1.401, 3.527, 7.823], [2.2, 5.939, 8.776], [6.676, 3.946, 8.558], [9.396, 8.49, 1.911], [4.97, 7.351, 8.025], [9.044, 2.126, 8.196], [4.022, 2.075, 2.707], [0.126, 2.409, 5.613], [0.873, 10.195, 5.148], [2.133, 7.678, 4.591], [3.801, 9.633, 5.715], [4.07, 4.503, 7.375], [9.399, 10.149, 9.56], [3.021, 3.646, 9.617], [0.814, 1.666, 3.143], [4.397, 9.792, 0.933], [4.599, 9.811, 8.497], [9.256, 10.138, 6.992], [5.959, 4.468, 2.073], [6.879, 0.926, 9.434], [0.636, 2.468, 0.332]], "Si": [[2.448, 4.796, 7.584], [1.117, 1.458, 4.754], [5.41, 9.578, 5.416], [3.781, 8.446, 8.329], [9.778, 0.607, 8.249], [0.437, 8.43, 1.128]]}}, "run_times": ["melt and quench on the learned potential PET-MAD-S 1.6 (with VASP's single points, to correct its pressure), 6 runs (98 to 103 atoms): 4,619 to 6,177 s each on 4 vCPUs (AMD EPYC).", "r²SCAN+rVV10 relaxation in VASP, 6 runs (98 to 103 atoms): 313 to 529 s each on 16 vCPUs (AMD EPYC).", "r²SCAN response to a field in VASP, 4 runs (98 to 103 atoms): 604 to 978 s each on 16 vCPUs (AMD EPYC).", "r²SCAN+rVV10 force constants in VASP, 4 runs (98 to 103 atoms): 688 to 2,220 s each on 16 vCPUs (AMD EPYC, Intel Xeon).", "r²SCAN+rVV10 elastic constants in VASP, 6 runs (98 to 103 atoms): 1,067 to 1,721 s each on 16 vCPUs (AMD EPYC, Intel Xeon).", "HSE06 levels in VASP, 4 runs (98 to 103 atoms): 123 to 163 s each on 16 vCPUs (AMD EPYC).", "r²SCAN optical spectrum in VASP, 4 runs (98 to 103 atoms): 564 to 753 s each on 16 vCPUs (AMD EPYC)."]}